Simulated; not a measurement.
{"formula": "ZrTiPd", "space_group": "I4mm", "property": "plasma frequency and Fermi velocity", "method": {"name": "r²SCAN", "program": "The DFT code and BoltzTraP2 26.3.1", "known_error": "In our tests on 28 metals, its plasma frequencies missed the measured ones by 13% in the median and were mostly too high, most of all in the magnets Fe and FeSn, at 1.7 and 2.6 times the measured."}, "notes": ["BoltzTraP2 interpolated the bands from 335 irreducible k-points. The sums over the Fermi surface are at 300 K, without spin–orbit coupling. The plasma frequency is Drude's, unscreened. All electrons are taken to have one mean free path λ, which isn't calculated. Correlations that make electrons heavier are left out."], "values": {"plasma_frequency_eV": 4.14, "rms_fermi_velocity_1e5_m_per_s": 3.89, "resistivity_times_mean_free_path_1e-16_ohm_m2": 12.4, "lowest_plasma_frequency_eV": 3.79, "highest_plasma_frequency_eV": 4.31, "resistivity_times_mean_free_path_along_best_axis_1e-16_ohm_m2": 11.8, "resistivity_times_mean_free_path_along_worst_axis_1e-16_ohm_m2": 13.9}, "structure": {"cell": {"a": 3.181, "c": 10.676}, "sites": [["Zr", "2a", 0, 0, 0], ["Ti", "2a", 0, 0, 0.3187], ["Pd", "2a", 0, 0, 0.6783]], "relaxed_in": "r²SCAN", "starting_structure": "a calculated one from the Alexandria database"}, "ground_state": {"method": "r²SCAN", "program": "dft", "energy_above_hull_meV_per_atom": 24, "magnetic_order": "none"}, "notes_on_the_results": {"notes": ["The plasma frequency is 4.31 eV in the ab plane and 3.79 along c, with a root mean square of 4.14. On their own k-mesh, these sums have 0.78 states per eV and atom at the Fermi level.", "The resistivity times λ is 11.8 × 10⁻¹⁶ Ω m² in the ab plane and 13.9 along c, with a harmonic mean of 12.4."]}, "run_times": {"this_property": ["r²SCAN single point with band energies, 3 runs (3 atoms, 800 k-points): from 12 s (bands at 161 k-points) to 15 s (bands at 335 k-points) on 4 vCPUs (AMD EPYC), summing to 41 s.", "BoltzTraP2, band interpolation and Boltzmann transport, 2 runs (3 atoms, 3 bands): 4 s (161 irreducible k-points) and 4 s (335 irreducible k-points) on 4 vCPUs (Intel Xeon).", "Together these used 3.3 vCPU-minutes."]}}